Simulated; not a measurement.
{"formula": "Al5As3S3", "space_group": "Pmm2", "property": "large polarons", "method": {"name": "r²SCAN, by Fröhlich's model and Feynman's solution of it, from the band masses, the Born charges and the vibrations at Γ", "program": "dft", "known_error": "In our tests on six simple semiconductors and halides, the electrons' coupling lay within 20% of the value that follows from measurements in five (listed by Devreese, arXiv:cond-mat/0004497) and was half of it in CuCl (whose measured phonon we took from memory), and holes, edges of d or f bands and compounds of Pb, Bi or Po weren't tested."}, "notes": ["Spin–orbit coupling is left out. Where an edge is made of the levels of As, other than s levels, it can change that carrier's mass severalfold, and the other values change with the mass.", "Masses are in electron masses, at the polar phonons' energy from each band edge, and α is the Fröhlich coupling. The model leaves out short-range forces, which can trap a carrier whatever its α.", "Here k is in the reciprocal vectors of the cell that is given.", "The remaining notes are on the crystal's structure and ground state.", "The gap in r²SCAN is typically 20 to 30% too narrow, by our tests."], "values": {"electron_frohlich_coupling": 0.532, "electron_polaron_binding_meV": 25, "electron_polaron_mass_m_e": 0.41, "hole_frohlich_coupling": 0.664, "hole_polaron_binding_meV": 32, "hole_polaron_mass_m_e": 0.53, "mean_longitudinal_polar_phonon_meV": 47}, "structure": {"cell": {"a": 3.878, "b": 11.617, "c": 5.583}, "sites": [["Al", "1a", 0, 0, 0], ["Al", "2g", 0, 0.3462, 0.0311], ["Al", "2h", 0.5, 0.1755, 0.5045], ["As", "1c", 0.5, 0, 0.2621], ["As", "2g", 0, 0.178, 0.7641], ["S", "1b", 0, 0.5, 0.8066], ["S", "2h", 0.5, 0.3367, 0.2687]], "relaxed_in": "r²SCAN", "starting_structure": "a calculated one, made by putting other elements into a structure from the Materials Project or the Crystallography Open Database and relaxing it with the learned potential PET-OMat"}, "ground_state": {"method": "r²SCAN", "program": "dft", "energy_above_hull_meV_per_atom": 25, "magnetic_order": "none"}, "notes_on_the_results": {"notes": ["ε∞ is 6.05 and ε₀ is 8.62, and 1/ε∞ − 1/ε₀, as a mean over directions, is 0.0490. The longitudinal polar modes that screen most lie between 21 and 67 meV. One mean stands for them only roughly.", "Electrons, at Γ: the conductivity mass is 0.37, and α uses ⟨√m⟩² = 0.40. Summed over the polar modes, α is 0.53, and with a mean phonon of 47 meV the length √(ħ/2mω) is 14.2 Å. The polaron is bound by 25.3 meV, and its mass is 0.41. With the band's anisotropy, the coupling is taken to add to the polaron's mass as α = 0.61 would in a round band. Another valley at the zone-boundary point k = (0.5, 0.5, 0), 0.09 eV further from the gap, is left out.", "Holes, at Γ: the conductivity mass is 0.43, and α uses ⟨√m⟩² = 0.65. Summed over the polar modes, α is 0.66, and with a mean phonon of 48 meV the length √(ħ/2mω) is 11.0 Å. The polaron is bound by 32.4 meV, and its mass is 0.53. With the band's anisotropy, the coupling is taken to add to the polaron's mass as α = 1.11 would in a round band. By direction and band, the masses run from about 0.16 to 4.4 or more, so one mass stands for them only roughly."]}, "run_times": {"this_property": ["r²SCAN DFPT Γ-point phonons, permittivity and Born charges with their ground state (11 atoms, 64 k-points, further k-points of its own for the field's response): 47 s on 16 vCPUs (AMD EPYC).", "r²SCAN single point with band energies, 4 runs (11 atoms, 32 k-points): from 10 s (bands at 17 k-points) to 19 s (bands at 56 k-points) on 4 vCPUs (AMD EPYC), summing to 54 s.", "Together these used 16 vCPU-minutes."]}}